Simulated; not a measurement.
{"material": "A free film of wurtzite (P6₃mc) AlN with (0001) faces, 2 layers of cations thick, at its crystal's own lattice, bare", "series": ["A free film of wurtzite (P6₃mc) AlN with (0001) faces, at its crystal's own lattice, bare. What changes is the thickness.", "A free film of a compound in the phase wurtzite (P6₃mc) with (0001) faces, 2 layers of cations thick, at its crystal's own lattice, bare. What changes is the compound."], "method": "Plane-wave PAW DFT in VASP 6.6.1, with static nuclei and a 600 eV cutoff, on a neutral periodic film of Al2N2 with 14 Å of vacuum and a dipole correction. It was cut from the crystal's r²SCAN+rVV10 structure (indexed on a cell of 3.102, 3.102 and 4.970 Å at 90.0°, 90.0° and 120.0°), with a face of 3.102 × 3.102 Å at 60.0°. Energies are on a 5×5 k-mesh. Levels are on a 4×4 one with Γ, which can miss a band's edge, and so are HSE06's energies, as differences from r²SCAN+rVV10's. One-shot HSE06 is HSE06's energy and levels on r²SCAN+rVV10's orbitals, without self-consistency. There is no vibrational energy, substrate or electrode. The learned potential PET-MAD, with an electrostatic term of ours, relaxed 164 arrangements of a face on 1 cut between the layers of cations, with the inside held, and then 10 whole films. It also relaxed 1 start made from the forms that like films take at another thickness or strain, in a smaller cell or in a like compound. With steps from PET-MAD, r²SCAN+rVV10 relaxed 4 structures, and this is the lowest. The others ended +0.00, +0.00 and +0.00 eV from it. One that only DFT keeps may have little or no barrier against leaving its phase. No larger cell was searched, and no other phase unless this film or a like one fell into it. Every atom was free, with no symmetry. The other functionals' values are single points on that structure and on its crystal's. By our own marks, a film keeps its phase if at most a twentieth of its middle layers' bonds break, as few are new, and as vectors they lie within 0.28 Å of the crystal's on average. A bond that moves by over 1.2 Å counts as broken.", "known_errors": ["r²SCAN+rVV10's bare surface energies, as means over Wulff shapes, against 17 measured on oxides, nearly all by calorimetry on powders: 28% off on average (our mark is 25%), and 7 are too large in size; the changes between them are 79% off (mark 50%), and 37 of 49 go the right way. This missed our marks. The measurements disagree too: monoclinic ZrO2 has 3.45 J/m² by its heat of solution (Radha et al., 2009), and 1.93 by that of adsorbing water (Drazin and Castro, 2015).", "r²SCAN+rVV10's shifts of the outer atoms, against 18 from diffraction on TiO2, Al2O3, MgO and ZnO: 64% off on average (our mark is 40%), and 12 are too large in size; 16 of 18 have the right sign. This missed our marks.", "The crystals' ionisation energies in HSE06, one-shot or self-consistent, against 9 from photoemission on oxides and GaN: 7% off on average (our mark is 10%), and 3 are too large in size; the changes between them are 71% off (mark 50%), and 24 of 27 go the right way. This missed our marks.", "A search with twice the effort, from another seed, found a lower form, by over 0.02 J/m², in 0 of 40 bare films that keep their phase. The largest gain was 0.00 J/m², or 0% of their mean surface energy.", "The records give the forms so found, but a film with no such start may have missed as much.", "In PBEsol, Quantum ESPRESSO's energies for each area differ from VASP's by 1.1% on average, in 82 of our bare films.", "On average over the 39 of our bare AlN films that had both, one-shot HSE06 differs from self-consistent HSE06 by 0.2% in the energy for each area, +0.12 eV (+1.9%) in the ionisation energy and +0.01 eV (+0.3%) in the gap."], "doubts": ["Some of these results are doubtful; see the notes after them."], "thickness_at_the_crystal's_density_nm": 0.5, "r²SCAN+rVV10_phase": "Of the 4 bonds that its middle has as cut, it has broken 0, and it has made 0 new. As vectors they lie 0.59 Å from the crystal's. The coordination there is 3.3. So it has left its phase, as it was cut.", "energies": {"about": "The film's energy over that of its crystal, for the area of its two faces, so it's their mean.", "excess_energy_J_per_m2": {"r²SCAN+rVV10": 1.604, "r²SCAN": 1.426, "PBEsol": 1.417, "LDA": 1.481, "one-shot HSE06": 1.335, "HSE06": 1.333, "spread_as_percent_of_the_main_value": 17}, "the_compound's_usual_phase": "wurtzite (P6₃mc)", "the_film's_energy_over_that_phase's_crystal_meV_per_cation": {"r²SCAN+rVV10": 834.3, "r²SCAN": 741.4, "PBEsol": 736.9, "LDA": 769.9, "one-shot HSE06": 694.2, "HSE06": 693.0}}, "r²SCAN+rVV10_stress": {"about": "The film's stress beyond its crystal's, as the mean of its two faces. It's positive where a face would shrink, and x is along the cell's first axis.", "excess_stress_N_per_m": {"xx": -4.37, "yy": -4.38, "xy": 0.0}}, "r²SCAN+rVV10_polarisation": {"the_crystal's_bound_charge_by_formal_charges": "0.71 e on each face of the cell (136 μC/cm²), positive on the top"}, "levels_eV": {"the_top's_vacuum_over_the_bottom's": {"r²SCAN+rVV10": 0.0, "r²SCAN": 0.0, "PBEsol": 0.0, "LDA": 0.0, "HSE06": 0.0}, "about_the_edges": "Against the vacuum beside each face. The film's own edges are its last filled and first empty levels, wherever in the film they lie.", "the_film's_own_edges": {"r²SCAN+rVV10": {"top": {"ionisation_energy": 6.0, "electron_affinity": 1.52}, "bottom": {"ionisation_energy": 6.0, "electron_affinity": 1.52}, "gap": 4.48}, "one-shot HSE06": {"top": {"ionisation_energy": 6.55, "electron_affinity": 1.44}, "bottom": {"ionisation_energy": 6.56, "electron_affinity": 1.44}, "gap": 5.12}, "HSE06": {"top": {"ionisation_energy": 6.48, "electron_affinity": 1.38}, "bottom": {"ionisation_energy": 6.48, "electron_affinity": 1.38}, "gap": 5.1}}}, "r²SCAN+rVV10_structure": {"about": "Coordinations are Hoppe's effective ones, with their weighted bond lengths. An anion's charge is Bader's, with its hydrogens'. A face's anions are those down to 1.2 Å under its outer layer of cations.", "space_group_within_0.05_A": "P-3m1", "its_cut_leaves_two_like_faces": false, "the_crystal": {"coordination": 4.0, "bond_A": 1.888, "bader_charge_e": 2.42, "anions": ["2 N on 4 cations at 1.89 Å, -2.42 e"]}, "layers_of_cations_from_the_top": {"coordination": [3.3, 3.3], "bond_A": [1.81, 1.81], "bader_charge_e": [2.41, 2.41]}, "spacings_between_them_A": [2.041], "their_changes_from_the_crystal's_percent": [-17.8], "each_face's_anions_and_any_foreign_ones_inside": {"top": ["1 N on 4 cations at 1.88 Å, -2.41 e"], "bottom": ["1 N on 4 cations at 1.88 Å, -2.41 e"]}, "cell_A": [[3.102, 0.0, 0.0], [1.551, 2.686, 0.0], [0.0, 0.0, 16.3]], "fractional_positions": {"N": "0.6673 0.6632 0.5695; 0.3339 0.3299 0.4305", "Al": "0.3340 0.3298 0.5626; 0.6672 0.6632 0.4374"}}, "notes_on_the_results": {"doubts": ["This film has left the phase that it was cut from, so its values are those of what it became, and its energy for each area isn't that phase's surface energy. "]}, "run_times": ["a crystal's r²SCAN+rVV10 relaxation in VASP, with steps from PET-MAD, 4 runs (2 to 4 atoms): 84 to 162 s each on 8 vCPUs (AMD EPYC).", "a search of the faces with the learned potential PET-MAD, 2 runs (4 atoms): 165 to 376 s each on 16 vCPUs (AMD EPYC).", "a film's r²SCAN+rVV10 relaxation in VASP, with steps from PET-MAD, 4 runs (4 atoms): 139 to 697 s each on 8 vCPUs (AMD EPYC, Intel Xeon).", "relaxations with the learned potential PET-MAD (4 atoms): 37 s on 8 vCPUs (AMD EPYC).", "a film's single points in VASP, in r²SCAN+rVV10, r²SCAN, PBEsol and the LDA, with Bader's charges by critic2 (4 atoms): 154 s on 8 vCPUs (AMD EPYC).", "a film's one-shot HSE06 single point in VASP, after one in r²SCAN+rVV10 (4 atoms): 56 s on 8 vCPUs (AMD EPYC).", "a film's HSE06 single point in VASP, after one in r²SCAN+rVV10 (4 atoms): 77 s on 8 vCPUs (AMD EPYC).", "a crystal's single points in VASP, in r²SCAN+rVV10, r²SCAN, PBEsol and the LDA, with Bader's charges by critic2, 2 runs (4 atoms): 78 to 229 s each on 8 vCPUs (AMD EPYC).", "a crystal's one-shot HSE06 single point in VASP, after one in r²SCAN+rVV10, 2 runs (4 atoms): 40 to 73 s each on 8 vCPUs (AMD EPYC).", "a crystal's HSE06 single point in VASP, after one in r²SCAN+rVV10, 2 runs (4 atoms): 76 to 232 s each on 16 vCPUs (AMD EPYC, Intel Xeon).", "a crystal's r²SCAN+rVV10 relaxation in VASP, with steps from PET-MAD (8 atoms): 309 s on 16 vCPUs (AMD EPYC)."]}